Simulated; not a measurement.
{"formula": "C4H7NO4", "space_group": "P2_1", "property": "orbital make-up of the electronic states", "method": {"name": "r²SCAN+rVV10, with Löwdin's projections of the states", "program": "our DFT code", "known_error": "In our tests on 61 crystals, our DFT code and VASP agreed within 0.05 eV on a centre and 1 point on a share nine times in ten, but another choice of orbitals often changes a share by 10 to 60% of itself, and typically moves a centre by 0.1 eV, or by 0.3 for an early metal's d and 0.7 for a metal's p."}, "notes": ["Our DFT code projects the states on free atoms' orbitals, made orthogonal by Löwdin's method, and our own script averages over energy, so counts and shares are approximate.", "A shell's centre is the mean energy of the middle 80% of its filled states, over all its element's atoms, and its marks are the means around their 10% and 90% points. Its count includes its share of the bonds, so a formally empty shell has one too.", "What a shell has below the lowest energy that is counted, as in the 2s bands of N, O and F, is left out, so its count can be short.", "Energies are from the valence-band top, and states are counted down to −12 eV. A shell may have gaps between its marks, so its centre is a mean and needn't be a level. Weight in a distant band can pull a mark far out, and the centre too.", "The shares of the highest filled and the lowest empty state are means over any states that are degenerate with them. Those within 0.3 eV can differ, since a flatter band nearby can outweigh that state.", "The rest of the states lies in shells that aren't named, such as most elements' outer s, or in no orbital, as between the atoms.", "The remaining notes are on the crystal's structure and ground state.", "In a crystal of molecules, the gap in r²SCAN+rVV10 was typically 35 to 45% narrower than by G₀W₀ in our tests."], "structure": {"cell": {"a": 5.058, "b": 6.781, "c": 7.541, "beta": 101.73}, "sites": [["C", "2a", 0.0626, 0, 0.4773], ["C", "2a", 0.1338, 0.038, 0.2922], ["C", "2a", 0.2212, 0.8432, 0.2203], ["C", "2a", 0.3043, 0.8626, 0.0403], ["H", "2a", 0.042, 0.5963, 0.8005], ["H", "2a", 0.0476, 0.7441, 0.201], ["H", "2a", 0.1827, 0.9579, 0.7924], ["H", "2a", 0.3065, 0.3091, 0.3813], ["H", "2a", 0.3884, 0.7771, 0.3154], ["H", "2a", 0.3862, 0.2357, 0.1869], ["H", "2a", 0.467, 0.6246, 0.6189], ["O", "2a", 0.1164, 0.9392, 0.9129], ["O", "2a", 0.1823, 0.477, 0.5189], ["O", "2a", 0.2574, 0.9876, 0.6104], ["O", "2a", 0.4741, 0.308, 0.9824], ["N", "2a", 0.3541, 0.186, 0.3113]], "relaxed_in": "r²SCAN+rVV10", "starting_structure": "a measured one from the Crystallography Open Database"}, "values": {"filled_shells": {"C 2p": {"electrons_per_atom": 2.4, "centre_eV": -5.25, "lower_mark_eV": -9.4, "upper_mark_eV": -2.3}, "H 1s": {"electrons_per_atom": 0.6, "centre_eV": -6.05, "lower_mark_eV": -9.8, "upper_mark_eV": -2.9}, "O 2p": {"electrons_per_atom": 4.7, "centre_eV": -3.1, "lower_mark_eV": -7.5, "upper_mark_eV": -0.4}, "N 2p": {"electrons_per_atom": 4.0, "centre_eV": -6.82, "lower_mark_eV": -9.0, "upper_mark_eV": -3.5}}, "shares_within_0.3_eV_of_the_valence_band_top_percent": {"O 2p": 75, "C 2p": 16, "N 2p": 4, "H 1s": 1, "the rest": 4}, "shares_within_0.3_eV_of_the_conduction_band_bottom_percent": {"C 2p": 53, "O 2p": 34, "H 1s": 5, "the rest": 8}, "shares_of_the_highest_filled_state_percent": {"O 2p": 70, "C 2p": 19, "N 2p": 6, "H 1s": 1, "the rest": 4}, "shares_of_the_lowest_empty_state_percent": {"C 2p": 52, "O 2p": 33, "H 1s": 6, "the rest": 9}}, "ground_state": {"method": "r²SCAN+rVV10", "program": "our DFT code", "energy_above_hull_meV_per_atom": 109, "magnetic_order": "none"}, "run_times": {"this_property": ["Our DFT code, r²SCAN+rVV10 single point with density of states (32 atoms, 80 k-points, 704-point k-mesh for the density of states): 49 s on 16 vCPUs (AMD EPYC)."]}}